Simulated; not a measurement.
{"formula": "ScNi4As2", "space_group": "P4_2/mnm", "property": "electric field gradients and quadrupole couplings", "method": {"name": "r²SCAN", "program": "our DFT code", "known_error": "In our tests on 74 crystals, 83 quadrupole couplings of various elements lay typically 10% from the measured ones, and within 25% four times in five, though small ones can be far off."}, "notes": ["The gradients are for atoms at rest. Vzz is the tensor's principal value of largest size. A coupling is the size of eQVzz/h, for the isotope's tabulated quadrupole moment Q (Stone, IAEA, INDC(NDS)-0833, 2021).", "The gradient at Ni is less sure than the known error says. In our repeats of gradients over 0.3 × 10²¹ V/m² that passed our other checks, our DFT code's and VASP's sizes differed by over a quarter at 17 of 48 sites of Ni and 12 of 44 of Ir, against 4% of all others."], "caution": "Some of these results are doubtful; see the notes after them.", "structure": {"cell": {"a": 7.046, "c": 3.71}, "sites": [["Sc", "2a", 0, 0, 0], ["Ni", "8i", 0.1551, 0.589, 0], ["As", "4f", 0.2827, 0.2827, 0]], "relaxed_in": "r²SCAN", "starting_structure": "a calculated one from the Materials Project"}, "values": {"sites": {"Sc": {"Vzz_1e21_V_per_m2": -1.21, "asymmetry": 0.19, "isotope": "45Sc", "quadrupole_coupling_size_MHz": 6.41, "highest_NQR_line_MHz": 1.37}, "Ni": {"Vzz_1e21_V_per_m2": -1.23, "asymmetry": 0.12, "isotope": "61Ni", "quadrupole_coupling_size_MHz": 4.8, "highest_NQR_line_MHz": 2.41}, "As": {"Vzz_1e21_V_per_m2": 4.43, "asymmetry": 0.17, "Vzz_axis": "at right angles to c", "isotope": "75As", "quadrupole_coupling_size_MHz": 33.3, "highest_NQR_line_MHz": 16.7}}}, "ground_state": {"method": "r²SCAN", "program": "our DFT code", "energy_above_hull_meV_per_atom": 0, "magnetic_order": "none"}, "notes_on_the_results": {"notes": ["By Löwdin's projections, As's p orbital along the axis of Vzz holds 1.28 electrons, and the two across it 1.36 each on average. These counts move charge from anions to cations, so they compare only between sites with like neighbours, and to about 0.03 electron. In our tests an imbalance of under 0.2 electron followed the gradient poorly.", "At Sc and Ni, a coarser mesh of k-points may change the gradient by up to a quarter, or by 0.04 × 10²¹ V/m² where it is small."]}, "run_times": {"this_property": ["Our DFT code, r²SCAN single point with electric field gradients (14 atoms, 1,000 k-points): 19 s on 16 vCPUs (AMD EPYC).", "Our DFT code, r²SCAN single point with electric field gradients (14 atoms, 450 k-points): 18 s on 4 vCPUs (AMD EPYC).", "Our DFT code, r²SCAN single point (14 atoms, 450 k-points): 25 s on 4 vCPUs (AMD EPYC).", "Together these used 7.9 vCPU-minutes."]}}